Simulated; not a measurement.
{"formula": "In3GaN4", "space_group": "Cm", "property": "point defect", "of": {"defect": "interstitial H"}, "method": {"name": "r²SCAN supercell at one k-point, searched from several starting structures in PBEsol, corrected for its size, and set against HSE06's band edges, with the energies of the states that are stable or nearly so from a larger supercell of 144 atoms", "program": "VASP 6.6.1, with our DFT code for the band edges and the permittivity, and pydefect 0.10.1 for the correction", "known_error": "Hydrogen's levels were 0.07 eV from measured ones on average in eight semiconductors; formation energies were 0.5 eV off for Schottky and Frenkel pairs, nearly all in halides, and a like calculation of neutral oxygen vacancies was 0.8 eV off; those tests had no larger supercell."}, "notes": ["Charges from +1 to −1 were calculated, in a supercell of 72 atoms whose images lie 10.3 Å apart. There, at one mean-value k-point, away from Γ, VASP relaxed 33 defect structures with PBEsol, and then, with r²SCAN, the best at each charge that the defect held. A relaxation stops, often at its first step in the second functional, once it is predicted to gain under 4 meV more in the first or 8 meV in the second, and that gain is counted. One that runs out of steps may have up to 50 meV left. The size correction (after Kumagai and Oba) uses a static permittivity of 11.9 to 13.2 by axis, from our DFT code's perturbation theory with r²SCAN. That functional gives this crystal a direct gap of only 0.33 eV, so the permittivity is a rough one, from a coarse k-mesh that avoids the points of high symmetry.", "Only its likeliest places were calculated, so a lower one may have been missed. Only the nearest neighbours are listed, so longer bonds may be left out."], "caution": "Some of these results are doubtful; see the notes after them.", "structure": {"cell": {"a": 12.681, "b": 3.449, "c": 5.992, "beta": 117.93}, "sites": [["In", "2a", 0, 0, 0], ["In", "2a", 0.2441, 0, 0.9068], ["In", "2a", 0.4888, 0, 0.4893], ["Ga", "2a", 0.7457, 0, 0.4176], ["N", "2a", 0.1947, 0, 0.2137], ["N", "2a", 0.4337, 0, 0.0975], ["N", "2a", 0.6827, 0, 0.6624], ["N", "2a", 0.9213, 0, 0.5933]], "relaxed_in": "r²SCAN", "starting_structure": "an ordered model of a disordered alloy, made by putting other elements into a structure from the Materials Project or the Crystallography Open Database and relaxing it with the learned potential PET-OMat"}, "values": {"host_band_gap_eV": 1.01, "stable_charges": [1, 0], "transition_levels": [{"charges": "+1/0", "above_valence_band_eV": 1.0, "below_conduction_band_eV": 0.01, "kind": "shallow donor"}], "formation_energy_with_fermi_level_at_valence_band_top_eV": {"+1": -0.13, "0": 0.87}, "formation_energy_with_fermi_level_in_mid_gap_eV": 0.38, "growth_for_these_energies": {"favours_the_defect": "most", "chemical_potentials_from_elements_at_0_K_eV": {"H": -0.71}, "in_equilibrium_with": ["H₂ gas at 1000 K and 1 bar"]}}, "ground_state": {"method": "r²SCAN", "program": "our DFT code", "energy_above_hull_meV_per_atom": 47, "magnetic_order": "none"}, "notes_on_the_results": {"notes": ["Aligned by the mean electrostatic potential, HSE06's valence-band top lies 0.49 eV below r²SCAN's, and its conduction-band bottom 0.18 eV above r²SCAN's, whose gap is 0.34 eV with the supercell's settings. Unless it is said below, a deep level stays put while those edges move, so its depth changes by that edge's shift.", "With r²SCAN, VASP also relaxed the states that are stable or nearly so in a larger supercell, of 144 atoms whose images lie 13.2 Å apart, and corrected them likewise. That changed their energies by +0.01 eV at +1. The results include those changes, while the structures and any other state's energy are the first cell's. Counting from the valence-band top, the first cell alone gave (+1/0) shallow, under 0.01 eV from the conduction-band bottom by a hydrogen-like model.", "The level (+1/0) is shallow: no deeper state of its electron was found by a search that began in PBEsol, and a hydrogen-like model with a calculated band mass of 0.082 free-electron masses binds it by under 0.01 eV.", "At a charge of +1, it has 1 N at 1.04 Å.", "With the Fermi level at the valence-band top, the formation energy is 3.92 eV at a charge of −1. By these runs that charge is never stable, and in a larger cell the defect may not keep it.", "H₂ is taken as no richer than at 1000 K and 1 bar, and all else is at 0 K. With the Fermi level less than 0.13 eV above the valence-band top its energy is below zero, so it would form until it had pushed the Fermi level back.", "The remaining notes are on the crystal's structure and ground state.", "Another structure of this formula, one from the Materials Project in space group P6_3mc, lies 26 meV per atom below the crystal.", "In r²SCAN, a gap as narrow as this crystal's is often half the real one, or less."]}, "run_times": {"this_property": ["Our DFT code, r²SCAN single point (8 atoms, 80 k-points): 6 s on 4 vCPUs (Intel Xeon 6975P-C).", "Our DFT code, HSE06 single point with band energies (8 atoms, 135 k-points, bands at 1 k-point): 65 s on 16 vCPUs (AMD EPYC).", "Our DFT code, r²SCAN single point with band energies (8 atoms, 225 k-points, bands at 4 k-points): 16 s on 4 vCPUs (Intel Xeon).", "Our DFT code, r²SCAN DFPT permittivity and Born charges with their ground state (8 atoms, 80 k-points): 64 s on 16 vCPUs (AMD EPYC).", "Our DFT code, r²SCAN DFPT Γ-point phonons with their ground state (8 atoms, 80 k-points): 5.4 min on 16 vCPUs (AMD EPYC).", "pydefect, finite-size charge corrections, 34 runs: 2 to 4 s each on 4 vCPUs, summing to 80 s.", "Its runs, timed or not, include those on the perfect crystal, and any on an element, but not those behind its hull of competing phases."]}}